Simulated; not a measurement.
{"formula": "Y2Ga3Sn3", "space_group": "Pmmm", "property": "Mössbauer parameters", "of": {"nucleus": "119Sn"}, "method": {"name": "r²SCAN", "program": "dft", "known_error": "In our tests its isomer shifts missed 27 measured ones by 0.12 mm/s on average, and its splittings were typically a quarter off, and too large for tin(II)."}, "notes": ["The parameters are for atoms at rest. Velocities are for the γ ray of 23.87 keV. The splitting has the sign of eQVzz, for the excited level's tabulated quadrupole moment Q of −132 mb (Stone, IAEA, INDC(NDS)-0833, 2021). A site's number counts its element's sites in the structure's order.", "The isomer shift is against CaSnO₃ or SnO₂, from the density at the nucleus by a straight line that is fitted to the measured shifts of 27 sites. How well it ranks similar crystals hasn't been tested.", "Spin–orbit coupling is left out, which can move the gradients at and beside Sn. In our tests it moved some heavy elements' by next to nothing, and Bi's in Bi₂Se₃ by over half.", "The remaining notes are on the crystal's structure and ground state.", "r²SCAN puts grey tin, the reference for Sn, about 0.1 eV per atom too far below white tin, the metal (against the real difference in Mehl et al., arXiv:2010.07168). So a metal's formation energy can be about 0.1 eV too high for each Sn atom, as our fit to measured intermetallics also finds, with a wide scatter. That changes its energy above the hull only where elemental Sn is a competing phase."], "values": {"sites": {"Sn1": {"isomer_shift_mm_per_s": 2.26, "quadrupole_splitting_mm_per_s": -1.29, "Vzz_1e21_V_per_m2": 14.7, "asymmetry": 0.61, "Vzz_axis": "along b"}, "Sn2": {"isomer_shift_mm_per_s": 2.11, "quadrupole_splitting_mm_per_s": -1.16, "Vzz_1e21_V_per_m2": 13.9, "asymmetry": 0.16, "Vzz_axis": "along a"}, "Sn3": {"isomer_shift_mm_per_s": 2.26, "quadrupole_splitting_mm_per_s": -1.17, "Vzz_1e21_V_per_m2": 12.8, "asymmetry": 0.79, "Vzz_axis": "along a"}}, "mean_isomer_shift_mm_per_s": 2.21}, "structure": {"cell": {"a": 4.32, "b": 4.436, "c": 9.445}, "sites": [["Y", "2q", 0, 0, 0.2418], ["Ga", "1b", 0.5, 0, 0], ["Ga", "2t", 0.5, 0.5, 0.2277], ["Sn", "1d", 0.5, 0, 0.5], ["Sn", "1e", 0, 0.5, 0], ["Sn", "1g", 0, 0.5, 0.5]], "relaxed_in": "r²SCAN", "starting_structure": "a calculated one from the Alexandria database"}, "ground_state": {"method": "r²SCAN", "program": "dft", "energy_above_hull_meV_per_atom": 89, "magnetic_order": "none"}, "notes_on_the_results": {"notes": ["By Löwdin's projections, Sn1's valence shell holds 1.42 s and 2.60 p electrons, of which the p orbital along the axis of Vzz holds 0.75 electrons, and the two across it 0.93 each on average; Sn2's valence shell holds 1.29 s and 2.55 p electrons, of which the p orbital along the axis of Vzz holds 0.74 electrons, and the two across it 0.91 each on average; Sn3's valence shell holds 1.42 s and 2.58 p electrons, of which the p orbital along the axis of Vzz holds 0.75 electrons, and the two across it 0.92 each on average. These counts move charge from anions to cations, so they compare only between sites with like neighbours, and to about 0.03 electron. In our tests an imbalance of under 0.2 electron followed the gradient poorly. In a few test crystals an s electron was worth about +3.6 mm/s of shift, and a p electron −0.4."]}, "run_times": {"this_property": ["r²SCAN single point with electric field gradients, 2 runs (8 atoms): 13 s (1,100 k-points) and 22 s (2,184 k-points) on 16 vCPUs (AMD EPYC).", "r²SCAN single point (8 atoms, 486 k-points): 31 s on 4 vCPUs (AMD EPYC).", "Together these used 11 vCPU-minutes."]}}